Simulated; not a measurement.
{"formula": "K6NpO6", "space_group": "R-3", "property": "magnetic ground state among collinear orders", "method": {"name": "r²SCAN+U (U = 1 eV on Np)", "program": "dft", "known_error": "Our tests don't give its error for the magnetic order of a compound of Np or Pu, and it can choose the wrong order, or give one to a crystal that really has none."}, "notes": ["The moments are spins alone, and a site's is that within a sphere whose radius is about 0.4 of its atom's shortest bond.", "The values with spin–orbit coupling rest on a further run, with no atom moved and the spins started along c. All the others leave it out. A small change in an actinide's spin doesn't show that the coupling matters little.", "The moments on neptunium are the spins alone, without the orbital moment, which opposes the spin and is usually as large or larger. The real moments on neptunium, and their order, may be quite different, or they may vanish.", "With spin–orbit coupling a gap in r²SCAN+U is usually too narrow, so it needn't be nearer the real one than the gap without."], "caution": "Some of these results are doubtful; see the notes after them.", "structure": {"cell": {"a": 10.172, "c": 8.166}, "sites": [["K", "18f", 0.0476, 0.2601, 0.6626], ["Np", "3a", 0, 0, 0], ["O", "18f", 0.037, 0.1842, 0.1485]], "relaxed_in": "r²SCAN+U (U = 1 eV on Np)", "starting_structure": "a guess, made by putting other elements into another crystal's structure, and relaxing or resizing it with learned potentials"}, "values": {"magnetic_order": "ferromagnetic", "kind_of_order_is_decided_in_this_method": false, "net_moment_μB_per_formula_unit": 1.0, "magnetisation_T": 0.048, "site_moments_μB": {"Np": 1.1, "O": -0.05}, "with_spin_orbit": {"sizes_of_spin_moments_μB": {"Np": 1.02}, "net_spin_moment_μB_per_formula_unit": 0.95}, "without_it_on_the_same_k_points": {"sizes_of_spin_moments_μB": {"Np": 1.1}, "net_spin_moment_μB_per_formula_unit": 1.0}, "list_of_orders": [{"order": "spins opposed in 1/3 of the Np–Np pairs at 6.47 Å", "energy_meV_per_magnetic_atom": -0.1}, {"order": "spins opposed in 2/3 of the Np–Np pairs at 6.47 Å", "energy_meV_per_magnetic_atom": 0.0}, {"order": "parallel spins", "energy_meV_per_magnetic_atom": 0}, {"order": "spins opposed in all of the Np–Np pairs at 6.47 Å", "energy_meV_per_magnetic_atom": 0.0}]}, "ground_state": {"method": "r²SCAN+U", "program": "dft", "energy_above_hull_meV_per_atom": 0}, "notes_on_the_results": {"notes": ["By their coarse meshes of k-points, the list's energies can be several meV off.", "The lowest orders that were compared lie within 1 meV per magnetic atom of each other, so in this method the crystal would order only below about 10 K, if at all, unless other pairs of spins couple more strongly.", "The magnetic order is undecided, since the lowest states are too close to rank with confidence. One of them has opposed spins and no net moment, and the values are for another.", "No state is clearly lower than this one, of those found from eight collinear starts. The list's distances and energies, per Np, are from rougher runs with fewer k-points, on the structure relaxed from parallel spins. With the full k-points, and relaxed only where that promised a gain, the best other state lies 0.1 meV per Np lower. That is so slight that parallel spins are shown by convention. The list leaves out the state without moments, which lies at +921.", "The electrons with a U may settle in several states, and this is the lowest that a search found in this cell."]}}